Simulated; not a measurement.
{"formula": "RuCl2F5", "space_group": "P-1", "property": "electric field gradients and quadrupole couplings", "method": {"name": "r²SCAN+rVV10", "program": "dft", "known_error": "In our tests on 74 crystals, none a known magnet or with a U, 83 quadrupole couplings lay typically 10% from the measured ones, but small ones can be far off, and in four salts with nearly degenerate d orbitals Fe's Mössbauer splittings were mostly 1.6 to 3 times too large."}, "notes": ["The gradients are for atoms at rest. Vzz is the tensor's principal value of largest size. A coupling is the size of eQVzz/h, for the isotope's tabulated quadrupole moment Q (Stone, IAEA, INDC(NDS)-0833, 2021). A site's number counts its element's sites in the structure's order.", "The gradients are those of the magnetic state, whose order, uneven filling of the orbitals or slight distortion can give a site a gradient or an asymmetry that the structure's symmetry forbids. Where it makes a site's atoms differ, the largest is given. An NQR line leaves out the hyperfine field of that order, which would split it.", "The remaining notes are on the crystal's structure and ground state.", "Without a U, r²SCAN+rVV10 can turn an insulating oxide or halide with moments into a metal.", "r²SCAN+rVV10 can give a metal moments that are too large, or that the real one lacks, and can choose the wrong order."], "caution": "The crystal's structure or ground state is in some doubt; see the notes after the results.", "values": {"sites": {"Ru1": {"Vzz_1e21_V_per_m2": 21.8, "asymmetry": 0.11, "isotope": "101Ru", "quadrupole_coupling_size_MHz": 243, "highest_NQR_line_MHz": 72.7}, "Ru2": {"Vzz_1e21_V_per_m2": 19.3, "asymmetry": 0.25, "isotope": "101Ru", "quadrupole_coupling_size_MHz": 215, "highest_NQR_line_MHz": 63.7}, "Cl1": {"Vzz_1e21_V_per_m2": 53.2, "asymmetry": 0.16, "Vzz_axis": "towards a neighbouring Cl", "isotope": "35Cl", "quadrupole_coupling_size_MHz": 105, "highest_NQR_line_MHz": 52.8}, "Cl2": {"Vzz_1e21_V_per_m2": 52.9, "asymmetry": 0.15, "Vzz_axis": "towards a neighbouring Cl", "isotope": "35Cl", "quadrupole_coupling_size_MHz": 105, "highest_NQR_line_MHz": 52.5}, "F1": {"Vzz_1e21_V_per_m2": 12.6, "asymmetry": 0.43}, "F2": {"Vzz_1e21_V_per_m2": 17.7, "asymmetry": 0.44}, "F3": {"Vzz_1e21_V_per_m2": 13.3, "asymmetry": 0.35}, "F4": {"Vzz_1e21_V_per_m2": 12.3, "asymmetry": 0.42}, "F5": {"Vzz_1e21_V_per_m2": 11.9, "asymmetry": 0.5}}}, "structure": {"cell": {"a": 6.106, "b": 7.328, "c": 7.138, "alpha": 96.05, "beta": 81.33, "gamma": 63.02}, "sites": [["Ru", "1a", 0, 0, 0], ["Ru", "1c", 0, 0.5, 0], ["Cl", "2i", 0.3419, 0.0549, 0.454], ["Cl", "2i", 0.3876, 0.4887, 0.4184], ["F", "2i", 0.0435, 0.9007, 0.7411], ["F", "2i", 0.0929, 0.7205, 0.0619], ["F", "2i", 0.1129, 0.3955, 0.2133], ["F", "2i", 0.3184, 0.3375, 0.8463], ["F", "2i", 0.3328, 0.937, 0.9571]], "relaxed_in": "r²SCAN+rVV10", "starting_structure": "a calculated one from the Alexandria database"}, "ground_state": {"method": "r²SCAN+rVV10", "program": "dft", "energy_above_hull_meV_per_atom": 54, "magnetic_order": "ferrimagnetic", "kind_of_order_is_decided_in_this_method": false}, "notes_on_the_results": {"notes": ["At Ru1, Ru2, F1, F2, F3, F4 and F5, a coarser mesh of k-points may change the gradient by up to a quarter, or by 0.04 × 10²¹ V/m² where it is small.", "The remaining notes are on the crystal's structure and ground state.", "The crystal's relaxation began in space group P-1 with 8 atoms in the primitive cell, and didn't keep that symmetry.", "The pattern of the opposed spins is in doubt, since the order that was lowest in rougher runs seems to lack a change of structure by which the ground state gained.", "The ground state leaves out spin–orbit coupling, which is strong on Ru, and can change or remove the moments, and with them the order and any gap."]}, "run_times": {"this_property": ["r²SCAN+rVV10 single point with electric field gradients, 2 runs (16 atoms, spin-polarised): 2.2 min (360 k-points) and 4.7 min (756 k-points) on 16 vCPUs (Intel Xeon).", "r²SCAN+rVV10 single point (16 atoms, 360 k-points, spin-polarised): 2.5 min on 16 vCPUs (Intel Xeon).", "Together these used 2.5 vCPU-hours."]}}